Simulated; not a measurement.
{"formula": "SrCa3Ge2", "space_group": "Pmc2_1", "property": "infrared spectrum", "method": {"name": "r²SCAN, from the harmonic vibrations at Γ and the Born charges", "program": "dft", "known_error": "In our tests of r²SCAN on 200 measured infrared and Raman lines of 41 crystals, half of the frequencies were within 1.6% and nine in ten within 7%, soft ones worst, but no intensity was compared with a measurement."}, "notes": ["By symmetry, the optical modes are 6A2, seen in Raman spectra alone; and 11A1 + 5B1 + 11B2, seen in both Raman and infrared spectra.", "Only a few kinds of bond are examined in naming a mode's motion, so it may also stretch others.", "The lines are at their harmonic, transverse frequencies. Stability away from Γ wasn't calculated. Intensities are areas, averaged over directions and for a mole of the formula as it's written. A relative one has the largest as 100, and is null where symmetry forbids the line. Brackets give the direction of the field that is absorbed. Only the main shares of the kinetic energy are given."], "values": {"infrared_active_lines": 27, "strongest_line_cm-1": 103, "its_intensity_km_per_mol": 271, "total_intensity_km_per_mol": 2058, "highest_polar_longitudinal_frequency_cm-1": 225, "lines": [{"frequency_cm-1": 73, "symmetry": "A2", "relative_intensity": null, "raman_active": true, "kinetic_energy": "Ge 52%, Sr 32%, Ca 16%"}, {"frequency_cm-1": 76, "symmetry": "A1 (∥ c)", "relative_intensity": 17, "raman_active": true, "kinetic_energy": "Sr 58%, Ca 23%, Ge 19%"}, {"frequency_cm-1": 80, "symmetry": "B2 (∥ b)", "relative_intensity": 15, "raman_active": true, "kinetic_energy": "Ge 37%, Ca 35%, Sr 29%"}, {"frequency_cm-1": 84, "symmetry": "A1 (∥ c)", "relative_intensity": 2, "raman_active": true, "kinetic_energy": "Ge 39%, Sr 38%, Ca 23%"}, {"frequency_cm-1": 84, "symmetry": "B1 (∥ a)", "relative_intensity": 11, "raman_active": true, "kinetic_energy": "Ca 51%, Ge 33%, Sr 16%", "motion": "stretches Ca–Ge"}, {"frequency_cm-1": 89, "symmetry": "A2", "relative_intensity": null, "raman_active": true, "kinetic_energy": "Ge 47%, Sr 44%"}, {"frequency_cm-1": 103, "symmetry": "B1 (∥ a)", "relative_intensity": 100, "raman_active": true, "kinetic_energy": "Sr 55%, Ge 42%"}, {"frequency_cm-1": 105, "symmetry": "A1 (∥ c)", "relative_intensity": 29, "raman_active": true, "kinetic_energy": "Ca 50%, Ge 30%, Sr 21%"}, {"frequency_cm-1": 106, "symmetry": "B2 (∥ b)", "relative_intensity": 6, "raman_active": true, "kinetic_energy": "Ca 57%, Sr 38%"}, {"frequency_cm-1": 107, "symmetry": "A2", "relative_intensity": null, "raman_active": true, "kinetic_energy": "Ge 68%, Sr 18%"}, {"frequency_cm-1": 108, "symmetry": "A1 (∥ c)", "relative_intensity": 0, "raman_active": true, "kinetic_energy": "Ge 40%, Ca 31%, Sr 29%"}, {"frequency_cm-1": 113, "symmetry": "B2 (∥ b)", "relative_intensity": 41, "raman_active": true, "kinetic_energy": "Ge 52%, Sr 42%"}, {"frequency_cm-1": 119, "symmetry": "A2", "relative_intensity": null, "raman_active": true, "kinetic_energy": "Ca 93%", "motion": "stretches Ca–Ge"}, {"frequency_cm-1": 123, "symmetry": "A1 (∥ c)", "relative_intensity": 63, "raman_active": true, "kinetic_energy": "Ge 78%"}, {"frequency_cm-1": 124, "symmetry": "A1 (∥ c)", "relative_intensity": 67, "raman_active": true, "kinetic_energy": "Ca 68%, Ge 30%", "motion": "stretches Ca–Ge"}, {"frequency_cm-1": 127, "symmetry": "B1 (∥ a)", "relative_intensity": 77, "raman_active": true, "kinetic_energy": "Ge 60%, Ca 40%"}, {"frequency_cm-1": 129, "symmetry": "B2 (∥ b)", "relative_intensity": 0, "raman_active": true, "kinetic_energy": "Ge 90%"}, {"frequency_cm-1": 134, "symmetry": "B2 (∥ b)", "relative_intensity": 11, "raman_active": true, "kinetic_energy": "Ge 50%, Ca 34%, Sr 16%"}, {"frequency_cm-1": 140, "symmetry": "B2 (∥ b)", "relative_intensity": 65, "raman_active": true, "kinetic_energy": "Ge 59%, Ca 23%, Sr 18%"}, {"frequency_cm-1": 147, "symmetry": "A1 (∥ c)", "relative_intensity": 9, "raman_active": true, "kinetic_energy": "Ge 68%, Ca 30%"}, {"frequency_cm-1": 162, "symmetry": "B2 (∥ b)", "relative_intensity": 51, "raman_active": true, "kinetic_energy": "Ca 56%, Ge 35%"}, {"frequency_cm-1": 164, "symmetry": "A1 (∥ c)", "relative_intensity": 55, "raman_active": true, "kinetic_energy": "Ca 81%, Ge 18%", "motion": "stretches Ca–Ge"}, {"frequency_cm-1": 167, "symmetry": "B2 (∥ b)", "relative_intensity": 0, "raman_active": true, "kinetic_energy": "Ca 95%"}, {"frequency_cm-1": 185, "symmetry": "A1 (∥ c)", "relative_intensity": 6, "raman_active": true, "kinetic_energy": "Ca 78%"}, {"frequency_cm-1": 188, "symmetry": "B2 (∥ b)", "relative_intensity": 0, "raman_active": true, "kinetic_energy": "Ca 80%"}, {"frequency_cm-1": 191, "symmetry": "A2", "relative_intensity": null, "raman_active": true, "kinetic_energy": "Ca 80%, Ge 19%", "motion": "stretches Ca–Ge"}, {"frequency_cm-1": 196, "symmetry": "B1 (∥ a)", "relative_intensity": 67, "raman_active": true, "kinetic_energy": "Ca 81%, Ge 18%", "motion": "stretches Ca–Ge"}, {"frequency_cm-1": 201, "symmetry": "A1 (∥ c)", "relative_intensity": 4, "raman_active": true, "kinetic_energy": "Ca 80%, Ge 19%", "motion": "stretches Ca–Ge"}, {"frequency_cm-1": 203, "symmetry": "B2 (∥ b)", "relative_intensity": 48, "raman_active": true, "kinetic_energy": "Ca 84%", "motion": "stretches Ca–Ge"}, {"frequency_cm-1": 204, "symmetry": "A2", "relative_intensity": null, "raman_active": true, "kinetic_energy": "Ca 88%", "motion": "stretches Ca–Ge"}, {"frequency_cm-1": 206, "symmetry": "A1 (∥ c)", "relative_intensity": 0, "raman_active": true, "kinetic_energy": "Ca 91%", "motion": "stretches Ca–Ge"}, {"frequency_cm-1": 214, "symmetry": "B1 (∥ a)", "relative_intensity": 3, "raman_active": true, "kinetic_energy": "Ca 90%", "motion": "stretches Ca–Ge"}, {"frequency_cm-1": 219, "symmetry": "B2 (∥ b)", "relative_intensity": 12, "raman_active": true, "kinetic_energy": "Ca 90%", "motion": "stretches Ca–Ge"}]}, "structure": {"cell": {"a": 4.894, "b": 9.051, "c": 7.909}, "sites": [["Sr", "2a", 0, 0.071, 0], ["Ca", "2a", 0, 0.33, 0.3693], ["Ca", "2b", 0.5, 0.1798, 0.6684], ["Ca", "2b", 0.5, 0.4262, 0.0429], ["Ge", "2a", 0, 0.3563, 0.7557], ["Ge", "2b", 0.5, 0.1489, 0.2795]], "relaxed_in": "r²SCAN", "starting_structure": "a calculated one from the Alexandria database"}, "ground_state": {"method": "r²SCAN", "program": "dft", "energy_above_hull_meV_per_atom": 6, "magnetic_order": "none"}, "notes_on_the_results": {"notes": ["The Born charges, as means over directions and each element's atoms, are 2.13 for Sr, 1.82 for Ca and −3.79 for Ge. A line's dipole needn't follow from the mean Born charges, since their principal values run from 1.44 to 2.36 for Ca.", "The remaining notes are on the crystal's structure and ground state.", "At its size, the gap in r²SCAN is typically 20 to 40% too narrow, by our tests, and can be under half the real one."]}, "run_times": {"this_property": ["r²SCAN DFPT Γ-point phonons, permittivity and Born charges with their ground state (12 atoms, 108 k-points, further k-points of its own for the field's response): 2.1 min on 16 vCPUs (AMD EPYC)."]}}